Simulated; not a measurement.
{"formula": "Ca2IrCuAl", "space_group": "Imm2", "property": "optical response and colour of a metal", "method": {"name": "r²SCAN", "program": "dft", "known_error": "In our tests on 21 metals, its reflectance near 633 nm missed the measured one by 4 percentage points in the median, but by 19 to 28 in copper, TiN and AuAl₂, and in an earlier test by 38 in VN."}, "notes": ["The spectrum is that of independent particles, without local fields or spin–orbit coupling. The free electrons' damping isn't calculated, but taken as 0.1 eV. The transitions between bands are smeared by 0.1 eV, and their lifetimes, which would smooth peaks and dips, are left out.", "A reflectance is a flat surface's at normal incidence, and the colour is that of its mirror reflection in daylight. They and ε are means over polarisations. The film is free-standing and has that mean ε, and the sunlight is AM1.5G. The sphere is far smaller than the wavelength, and a value for a range is a mean over photon energy.", "r²SCAN puts the filled d bands of Cu too high, so any transitions from them begin too low, in a true metal by some tenths of an eV.", "The lowest plasmon is taken as the first energy at which ε₁ rises through zero with an ε₂ under 2, or under 5 if that zero is sharp. The strongest peak of energy loss can lie far higher. Over 8 eV ε₁ often grazes zero, so the plasmon can be many eV wide, and another zero could have counted. Its energy hasn't been tested against measurement."], "structure": {"cell": {"a": 4.172, "b": 9.072, "c": 5.462}, "sites": [["Ca", "4d", 0, 0.3041, 0], ["Ir", "2a", 0, 0, 0.2515], ["Cu", "2a", 0, 0, 0.7408], ["Al", "2b", 0, 0.5, 0.5156]], "relaxed_in": "r²SCAN", "starting_structure": "a calculated one from the Open Quantum Materials Database"}, "values": {"unscreened_plasma_energy_of_free_electrons_eV": 4.4, "least_unscreened_plasma_energy_over_polarisations_eV": 2.9, "polarisation_of_plasmon_and_onset": "along a", "lowest_plasmon_eV": 11.8, "interband_onset_eV": null, "reflectance_percent": {"450 nm": 47, "550 nm": 50, "633 nm": 53, "650 nm": 54}, "permittivity_at_633_nm": {"ε1": -0.84, "ε2": 12}, "interband_ε2": {"0.5 eV": 76, "0.75 eV": 38, "1 eV": 22, "1.25 eV": 13, "1.5 eV": 9.2, "2 eV": 12, "3 eV": 8.8, "5 eV": 3.8}, "plasmonic_quality_−ε1/ε2_at_633_nm": 0.07, "colour_CIELAB": {"L*": 76, "a*": 2, "b*": 4, "C*": 4}, "sunlight_absorbed_by_an_opaque_piece_percent": 41, "daylight_through_a_10_nm_film_percent": 36, "width_of_hyperbolic_range_eV": 0.0, "absorption_of_a_small_sphere_in_water_um2_per_um3": {"400 to 700 nm": 22, "700 to 1350 nm": 7.5}, "mean_interband_ε2_from_800_to_2500_nm": 27}, "ground_state": {"method": "r²SCAN", "program": "dft", "energy_above_hull_meV_per_atom": 10, "magnetic_order": "none"}, "notes_on_the_results": {"notes": ["The free electrons' plasma energy is 4.40 eV (6.1 along a, 2.9 along b and 3.6 along c). The plasmon is given for light polarised along a, where the crystal conducts best. With the transitions between bands, the lowest plasmon lies at 11.80 eV, where that polarisation's ε₁ rises through zero and ε₂, with the free electrons' part, is 0.94.", "Up to 8 eV, the mean ε₂ of the transitions between bands has a local peak of 12 at 2.1 eV. For light polarised along a, the ε₂ of the transitions between bands is already over 1 at 0.3 eV, the lowest energy that is looked at, so no onset is given. A clear window, in which it stays under 1 just above the plasmon, is looked for only where the plasmon lies under 5 eV.", "At 633 nm, by axis, ε is −9.8 + 6.2i along a, 4.5 + 9.2i along b and 2.8 + 20i along c. Depending on the polarisation, it reflects 74% along a, 35% along b and 51% along c, a contrast of 39 points.", "Between 0.5 and 5 eV, a small sphere of it in water absorbs with its most prominent peak at 1.46 eV, where its cross-section for each volume is 11 μm² per μm³ and ε is −1.1 + 6.8i for the polarisation that absorbs most. By 5 eV that cross-section has risen further, to 94. The sphere's plasmon needs ε₁ near −3.5 and a small ε₂.", "From 1.47 eV to 4.15 eV, ε₁ is negative for one polarisation and positive for another, and that is the widest of several such stretches. But to count as hyperbolic it has to be larger in size than ε₂ in both, and no such range is 0.05 eV wide. Within that stretch it comes nearest at 1.80 eV, where ε is −14 + 5.9i along a, 4.4 + 7.8i along b and 4.4 + 18i along c."]}, "run_times": {"this_property": ["r²SCAN single point with independent-particle optics (5 atoms, 648 k-points, 324-point k-mesh for the optics, 77 bands, k·p interpolation between the k-points): 57 s on 4 vCPUs (AMD EPYC)."]}}